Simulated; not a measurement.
{"formula": "La2Ga6Sn", "space_group": "P-3m1", "property": "Mössbauer parameters", "of": {"nucleus": "119Sn"}, "method": {"name": "r²SCAN", "program": "dft", "known_error": "In our tests its isomer shifts missed 27 measured ones by 0.12 mm/s on average, and its splittings were typically a quarter off, and too large for tin(II)."}, "notes": ["The parameters are for atoms at rest. Velocities are for the γ ray of 23.87 keV. The splitting has the sign of eQVzz, for the excited level's tabulated quadrupole moment Q of −132 mb (Stone, IAEA, INDC(NDS)-0833, 2021).", "The isomer shift is against CaSnO₃ or SnO₂, from the density at the nucleus by a straight line that is fitted to the measured shifts of 27 sites. How well it ranks similar crystals hasn't been tested.", "Spin–orbit coupling is left out, which can move the gradients at and beside Sn. In our tests it moved some heavy elements' by next to nothing, and Bi's in Bi₂Se₃ by over half.", "The remaining notes are on the crystal's structure and ground state.", "r²SCAN puts grey tin, the reference for Sn, about 0.1 eV per atom too far below white tin, the metal (against the real difference in Mehl et al., arXiv:2010.07168). So a metal's formation energy can be about 0.1 eV too high for each Sn atom, as our fit to measured intermetallics also finds, with a wide scatter. That changes its energy above the hull only where elemental Sn is a competing phase."], "structure": {"cell": {"a": 6.21, "c": 5.819}, "sites": [["La", "2d", "1/3", "2/3", 0.1445], ["Ga", "6i", 0.1859, 0.8141, 0.6507], ["Sn", "1a", 0, 0, 0]], "relaxed_in": "r²SCAN", "starting_structure": "a calculated one from the Alexandria database"}, "values": {"sites": {"Sn": {"isomer_shift_mm_per_s": 1.9, "quadrupole_splitting_mm_per_s": 0.06, "Vzz_1e21_V_per_m2": -0.73, "asymmetry": 0, "Vzz_axis": "along c"}}}, "ground_state": {"method": "r²SCAN", "program": "dft", "energy_above_hull_meV_per_atom": 80, "magnetic_order": "none"}, "notes_on_the_results": {"notes": ["By Löwdin's projections, Sn's valence shell holds 1.23 s and 2.50 p electrons, of which the p orbital along the axis of Vzz holds 0.81 electrons, and the two across it 0.84 each on average. These counts move charge from anions to cations, so they compare only between sites with like neighbours, and to about 0.03 electron. In our tests an imbalance of under 0.2 electron followed the gradient poorly. In a few test crystals an s electron was worth about +3.6 mm/s of shift, and a p electron −0.4."]}, "run_times": {"this_property": ["r²SCAN single point with electric field gradients, 2 runs (9 atoms): 14 s (1,100 k-points) and 23 s (2,366 k-points) on 16 vCPUs (AMD EPYC).", "r²SCAN single point (9 atoms, 576 k-points): 25 s on 4 vCPUs (AMD EPYC).", "Together these used 12 vCPU-minutes."]}}